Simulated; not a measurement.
{"formula": "Cu2V3W(PO4)6", "space_group": "P1", "property": "band gap", "method": {"name": "HSE06, without phonons or spin–orbit coupling", "program": "dft", "known_error": "In our tests HSE06 and r²SCAN disagreed on which magnets are half-metals, as on Co₂MnSi and Co₂FeSi, and we have no test of one spin's gap against measurement."}, "notes": ["HSE06 exaggerates a metal's splitting of the spins, and can make a half-metal of one that really has no such gap, or no moments.", "The calculation keeps the crystal's symmetry, so it could miss a gap that needs orbitals or charges to order, or atoms to pair.", "Spin–orbit coupling, which is left out, can open a gap in a partly filled 4d or 5d shell.", "An atomic sphere holds only a third to three quarters of a 4d or 5d ion's spin.", "The remaining notes are on the crystal's structure and ground state.", "r²SCAN binds monovalent Cu in oxides too weakly against divalent Cu and the metal, by about 0.1 eV for each Cu atom in our test against measurement. So it makes Cu₂O unstable against CuO and Cu, though the real one is stable.", "The magnetic orders were compared without spin–orbit coupling, which is strong on W, and can change which is lowest.", "r²SCAN+U can choose the wrong magnetic order, or give one to a crystal that really has none.", "With a U, an order of the d orbitals can distort a crystal far more than it really does."], "caution": "The crystal's structure or ground state is in some doubt; see the notes after the results.", "values": {"band_gap_eV": 0.0, "gap_of_one_spin_eV": 4.42, "sizes_of_the_largest_moments_within_atomic_spheres_μB": {"V": 1.52, "Cu": 0.72, "W": 0.3}}, "structure": {"cell": {"a": 8.517, "b": 8.544, "c": 8.61, "alpha": 90.37, "beta": 119.41, "gamma": 119.29}, "sites": [["Cu", "1a", 0, 0, 0], ["Cu", "1a", 0.1486, 0.3899, 0.6996], ["V", "1a", 0.4402, 0.8159, 0.8224], ["V", "1a", 0.4539, 0.3119, 0.3328], ["V", "1a", 0.8658, 0.9567, 0.5499], ["W", "1a", 0.8791, 0.4744, 0.0606], ["P", "1a", 0.3614, 0.1474, 0.925], ["P", "1a", 0.3779, 0.6345, 0.1567], ["P", "1a", 0.6534, 0.1358, 0.6495], ["P", "1a", 0.6526, 0.6373, 0.7283], ["P", "1a", 0.9415, 0.1357, 0.2271], ["P", "1a", 0.9423, 0.6209, 0.4515], ["O", "1a", 0.1207, 0.6099, 0.6185], ["O", "1a", 0.1434, 0.1495, 0.2574], ["O", "1a", 0.1573, 0.6039, 0.1066], ["O", "1a", 0.1953, 0.168, 0.7566], ["O", "1a", 0.3055, 0.1234, 0.0734], ["O", "1a", 0.3599, 0.4508, 0.1773], ["O", "1a", 0.3654, 0.981, 0.8743], ["O", "1a", 0.3798, 0.6613, 0.9827], ["O", "1a", 0.4655, 0.6164, 0.7315], ["O", "1a", 0.5026, 0.1502, 0.4667], ["O", "1a", 0.5176, 0.9443, 0.6624], ["O", "1a", 0.5561, 0.7993, 0.3367], ["O", "1a", 0.5714, 0.4903, 0.5648], ["O", "1a", 0.589, 0.3341, 0.0087], ["O", "1a", 0.7277, 0.4298, 0.3711], ["O", "1a", 0.7582, 0.2989, 0.8211], ["O", "1a", 0.7624, 0.9743, 0.035], ["O", "1a", 0.8095, 0.8423, 0.7378], ["O", "1a", 0.8122, 0.6378, 0.924], ["O", "1a", 0.8471, 0.159, 0.6506], ["O", "1a", 0.9229, 0.1008, 0.3891], ["O", "1a", 0.9428, 0.7891, 0.5085], ["O", "1a", 0.9577, 0.3204, 0.2113], ["O", "1a", 0.9792, 0.6435, 0.2903]], "relaxed_in": "r²SCAN+U (U = 1 eV on V and 3 eV on W)", "starting_structure": "a calculated one from the Materials Project"}, "ground_state": {"method": "r²SCAN+U", "program": "dft", "energy_above_hull_meV_per_atom": 31, "band_gap_eV": 0.0, "band_gap_with_spin_orbit_eV": 0.0, "magnetic_order": "ferrimagnetic", "kind_of_order_is_decided_in_this_method": false}, "notes_on_the_results": {"notes": ["The bands touch, cross or nearly do, so any gap is under 0.05 eV.", "The band edges aren't followed once the gap has closed, so how far the bands overlap or have crossed is unknown.", "It is a half-metal in HSE06: the minority spin has a gap of 4.42 eV, with the Fermi level about 2.6 eV above the gap's lower edge.", "In r²SCAN+U it is a half-metal too.", "The remaining notes are on the crystal's structure and ground state.", "The crystal's relaxation moved far from the starting structure.", "The crystal's relaxation began in space group R3 with 36 atoms in the primitive cell, and didn't keep that symmetry.", "The magnetic order is undecided, since the lowest states are too close to rank with confidence.", "The ground state's Fermi level lies about 0.3 eV below a gap of about 0.8 eV, with 2 holes between them for every 36 atoms.", "The crystal comes out as a metal with its U, which suits insulators: a U favours moments, and an order of charges or orbitals that would open a gap can be missed."]}, "run_times": {"this_property": ["HSE06 single point with band energies, 2 runs (36 atoms, 3×3×3 k-mesh, bands at 13 k-points, spin-polarised): 3.0 min each on 32 vCPUs (AMD EPYC).", "PBEsol+U single point, 2 runs (36 atoms, 8 k-points, spin-polarised): 32 to 45 s each on 4 vCPUs (AMD EPYC).", "PBEsol+U search for the lowest filling of the orbitals (36 atoms, 8 k-points, spin-polarised, light settings): 5.6 min on 4 vCPUs (AMD EPYC).", "Together these used 3.7 vCPU-hours."]}}